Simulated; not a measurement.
{"formula": "Sr2TiSnO6", "space_group": "C2/m", "property": "band gap under pressure", "method": {"name": "r²SCAN, from cells of slightly less and more volume with the shape and atoms relaxed, at 0 K", "program": "dft", "known_error": "In our tests of r²SCAN on nine mostly stiff crystals without moments, the gap's dE/d ln V was on average 1.0 eV from the measured one and its dE/dP 7 meV per GPa, though a soft crystal's error per GPa can be many times that."}, "notes": ["The slopes leave out spin–orbit coupling, which can change them.", "The remaining notes are on the crystal's structure and ground state.", "In a wide-gap oxide of Ti, V, Nb, Ta, Mo or W, the gap in r²SCAN is typically 0 to 15% below the measured edge of absorption, by our tests."], "caution": "Some of these results are doubtful; see the notes after them.", "structure": {"cell": {"a": 9.726, "b": 5.62, "c": 5.651, "beta": 125.44}, "sites": [["Sr", "4i", 0.2502, 0, 0.7534], ["Ti", "2a", 0, 0, 0], ["Sn", "2d", 0, 0.5, 0.5], ["O", "4i", 0.2442, 0, 0.2974], ["O", "8j", 0.0279, 0.2447, 0.7839]], "relaxed_in": "r²SCAN", "starting_structure": "a calculated one from the Alexandria database"}, "values": {"gap_slope_with_pressure_meV_per_GPa": 38.4, "gap_slope_with_log_volume_eV": -6.69, "least_direct_gap_slope_with_log_volume_eV": -6.62, "hydrostatic_bulk_modulus_GPa": 174}, "ground_state": {"method": "r²SCAN", "program": "dft", "energy_above_hull_meV_per_atom": 8, "band_gap_eV": 3.56, "band_gap_with_spin_orbit_eV": 3.56, "magnetic_order": "none"}, "notes_on_the_results": {"notes": ["With 2% less and more volume (steps of 0.02 in ln V), and the shape and atoms relaxed, the pressure changes by +3.64 and −3.34 GPa, which is a bulk modulus of 174 GPa. Each 1% of volume changes a by 0.34%, b by 0.35% and c by 0.29%, and the angles too.", "The r²SCAN gap changes by +133 meV when squeezed and by −135 meV when stretched, so dE/d ln V is −6.69 eV and dE/dP is 38.4 meV per GPa.", "The least direct gap changes by +131 meV when squeezed and by −133 meV when stretched, so its dE/d ln V is −6.62 eV and its dE/dP is 37.9 meV per GPa.", "Its elastic constants didn't settle whether the structure is mechanically stable, and these results are for it with its symmetry kept."]}, "run_times": {"this_property": ["r²SCAN relaxation in a fixed cell, 7 runs (10 atoms, 300 k-points): from 5 s (1 step) to 21 s (4 steps) on 16 vCPUs (AMD EPYC), summing to 62 s.", "r²SCAN single point with band energies, 3 runs (10 atoms, 4×4×4 k-mesh): from 11 s (bands at 75 k-points) to 25 s (bands at 74 k-points) on 4 vCPUs (Intel Xeon), summing to 60 s.", "Together these used 21 vCPU-minutes."]}}